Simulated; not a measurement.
{"formula": "Fe2PS3", "space_group": "Pm", "property": "plasma frequency and Fermi velocity", "method": {"name": "r²SCAN", "program": "The DFT code and BoltzTraP2 26.3.1", "known_error": "In our tests on 28 metals, its plasma frequencies missed the measured ones by 13% in the median and were mostly too high, most of all in the magnets Fe and FeSn, at 1.7 and 2.6 times the measured."}, "notes": ["BoltzTraP2 interpolated the bands from 904 irreducible k-points. The sums over the Fermi surface are at 300 K, without spin–orbit coupling. The plasma frequency is Drude's, unscreened. All electrons are taken to have one mean free path λ, which isn't calculated. Correlations that make electrons heavier are left out.", "These are the figures of the magnetic order that is given, and can change much with that order.", "The remaining notes are on the crystal's structure and ground state.", "Without a U, r²SCAN can turn an insulating sulfide or selenide with moments into a metal, as r²SCAN did GaV₄S₈ in our tests, though most such metals had no gap in HSE06 either.", "r²SCAN can give a metal moments that are too large, or that the real one lacks, and can choose the wrong order."], "caution": "Some of these results are doubtful; see the notes after them.", "values": {"plasma_frequency_eV": 1.25, "rms_fermi_velocity_1e5_m_per_s": 3.01, "resistivity_times_mean_free_path_1e-16_ohm_m2": 99.8, "lowest_plasma_frequency_eV": 0.74, "highest_plasma_frequency_eV": 1.71, "resistivity_times_mean_free_path_along_best_axis_1e-16_ohm_m2": 61.2, "resistivity_times_mean_free_path_along_worst_axis_1e-16_ohm_m2": 216}, "structure": {"cell": {"a": 4.535, "b": 3.284, "c": 5.467, "beta": 90.93}, "sites": [["Fe", "1a", 0, 0, 0], ["Fe", "1b", 0.4994, 0.5, 0.4999], ["P", "1a", 0.8105, 0, 0.37], ["S", "1a", 0.1818, 0, 0.6227], ["S", "1b", 0.2986, 0.5, 0.1231], ["S", "1b", 0.6975, 0.5, 0.8774]], "relaxed_in": "r²SCAN", "starting_structure": "a calculated one from the Open Quantum Materials Database"}, "ground_state": {"method": "r²SCAN", "program": "dft", "energy_above_hull_meV_per_atom": 26, "magnetic_order": "antiferromagnetic"}, "notes_on_the_results": {"notes": ["The plasma frequency is 1.71 eV along b, 1.11 at 16° from [10−1] and 0.74 at 5° from [101], with a root mean square of 1.25. On their own k-mesh, these sums have 0.090 states per eV and atom at the Fermi level.", "The resistivity times λ is 61.2 × 10⁻¹⁶ Ω m² along b, 110 at 12° from [10−1] and 216 along [101], with a harmonic mean of 99.8.", "In this method it has few carriers, whose number rests on a slight overlap of the bands, so these figures are only rough."]}, "run_times": {"this_property": ["r²SCAN single point with band energies, 6 runs (12 atoms, 528 k-points, spin-polarised): from 24 s (bands at 121 k-points) to 40 s (bands at 320 k-points) on 16 vCPUs (AMD EPYC), summing to 3.3 min.", "BoltzTraP2, band interpolation and Boltzmann transport, 3 runs (12 atoms, 8 bands): from 4 s (121 irreducible k-points) to 7 s (904 irreducible k-points) on 4 vCPUs (AMD EPYC), summing to 15 s.", "Together these used 54 vCPU-minutes."]}}